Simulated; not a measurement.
{"formula": "Mn3Ir", "space_group": "Pm-3m", "property": "relaxed structure and ground state", "method": {"name": "vdW-DF3-opt2", "program": "VASP 6.6.1", "in_general": "The crystal is relaxed with density functional theory in VASP, a plane-wave PAW code, using vdW-DF3-opt2, a nonlocal van der Waals functional, with spin. DFT starts from a learned potential's guess (PET-MAD or PET-OMat) where that lies near the starting structure, and from the starting structure too where the guess goes far. A few collinear magnetic orders are tried wherever a moment survives, and the relaxation keeps the starting symmetry unless such an order lowers it. All this is at 0 K, for perfectly ordered crystals, without zero-point energy, spin–orbit coupling or a Hubbard U. VASP gives the energies, forces and stresses, and our own optimiser moves the atoms and the cell, with the stress corrected for the finite cutoff.", "caveats": ["This functional's exchange is a GGA's, which makes a magnetic insulator's gap far too narrow, or closes it. In our test rev-vdW-DF2 gave NiCl₂ 1.0 eV, where HSE06 gave 4.2."]}, "notes": ["This functional's exchange is a GGA's, which makes a magnetic insulator's gap far too narrow, or closes it. In our test rev-vdW-DF2 gave NiCl₂ 1.0 eV, where HSE06 gave 4.2."], "caution": "Some of these results are doubtful; see the notes after them.", "values": {"volume_Å3_per_atom": 12.14, "density_g_per_cm3": 12.21, "formation_energy_eV_per_atom": -0.194, "band_gap_eV": 0.0, "magnetic_order": "ferrimagnetic", "net_spin_moment_μB_per_formula_unit": 1.29, "largest_atomic_spin_moment_μB": 2.46}, "structure": {"cell": {"a": 3.649}, "sites": [["Mn", "3c", 0, 0.5, 0.5], ["Ir", "1a", 0, 0, 0]], "relaxed_in": "vdW-DF3-opt2", "starting_structure": "a calculated one from the Alexandria database", "before_relaxation": {"space_group": "Pm-3m", "cell": {"a": 3.694}, "sites": [["Mn", "3c", 0, 0.5, 0.5], ["Ir", "1a", 0, 0, 0]]}}, "notes_on_the_results": {"notes": ["Relaxed Mn₃Ir: space group Pm-3m, 4 atoms in the primitive cell, 12.14 Å³ per atom, 12.21 g/cm³", "Neighbours: Mn has 8 Mn at 2.58 Å and 4 Ir at 2.58 Å [cuboctahedron]. Ir has 12 Mn at 2.58 Å [cuboctahedron]. The shortest Ir–Ir distance is 3.65 Å.", "Formation energy: −0.194 eV per atom, from antiferromagnetic fcc Mn (space group Fm-3m, not its usual form) and fcc Ir (space group Fm-3m).", "Magnetism: ferrimagnetic, with a net moment of 1.29 μB per formula unit (μ₀M = 0.309 T). Spins are opposed in 2/3 of the Mn–Mn pairs at 2.58 Å and in none at 3.65 Å. The moments within atomic spheres, whose radii are about 0.4 of each atom's shortest bond and so grow with it, are Mn 1.85 and −2.46 μB.", "This is the lowest state found from 19 collinear starts. On one structure close to the final one, rougher runs with fewer k-points give the states these energies in meV per Mn, by the share of Mn–Mn pairs that are opposed: this order (2/3 at 2.58 Å and none at 3.65 Å), −180; 2/3 at 2.58 Å and 1/3 at 3.65 Å, −77; half at 2.58 Å and all at 3.65 Å (1.6 μB on Mn), −51; half at 2.58 Å and 2/3 at 3.65 Å, −35; parallel (0.6 μB on Mn), 0. With each relaxed and with the full k-points, this state lies 147 meV per Mn below parallel spins. The list leaves out further states, from −23 up.", "By our own fit to the orders' energies, the couplings compete. So a non-collinear order, which this search leaves out, is likely to be lower.", "This order strains the crystal by up to 0.3%, which is averaged out in the structure above.", "Band gap (vdW-DF3-opt2): none, so it is a metal. The density of states at the Fermi level, averaged over about 0.1 eV, is 0.85 per eV per atom. Its spin polarisation is 19%, in favour of the minority spin."], "on_the_method": {"caveats": ["Its ground state is ferrimagnetic by opposed spins, unequal in size or number, on sites that are all alike in the starting structure."]}}, "run_times": {"this_calculation": ["VASP, vdW-DF3-opt2 single point, 25 runs (light settings): from 26 s (4 atoms, 432 k-points, spin-polarised) to 3.8 min (8 atoms, 432 k-points, spin-polarised) on 16 vCPUs, summing to 31 min.", "The learned potential PET-OMat, finite-difference Hessian to precondition DFT's relaxation, 13 runs: from 6 s (4 atoms) to 10 s (8 atoms) on 4 vCPUs (Intel Xeon), summing to 1.7 min.", "VASP, vdW-DF3-opt2 relaxation, 13 runs (spin-polarised): from 2.4 min (4 atoms, 500 k-points, 4 steps) to 18 min (8 atoms, 216 k-points, 6 steps) on 16 vCPUs, summing to 72 min.", "VASP, vdW-DF3-opt2 single point with band energies (4 atoms, 2,178 k-points, bands at 201 k-points, spin-polarised): 2.9 min on 16 vCPUs (AMD EPYC).", "Together these used 29 vCPU-hours."]}}